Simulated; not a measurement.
{"formula": "AgGaTe2", "space_group": "I-42d", "property": "point defect", "of": {"defect": "Mn on Ga's site"}, "method": {"name": "HSE06 supercell at one k-point, with the atoms relaxed from where r²SCAN+rVV10 left them after a search in PBEsol, and corrected for its size, with r²SCAN+rVV10's changes of energy in a larger supercell of 96 atoms", "program": "VASP 6.6.1, with our DFT code for the band gap and the permittivities, and pydefect 0.10.1 for the correction", "known_error": "Twelve levels of V to Ni in five semiconductors, none an oxide or halide, lay 0.2 eV too near the valence band on average and up to 0.75; those tests had no larger supercell and no relaxation in the hybrid."}, "notes": ["Charges from +4 to −2 were calculated, in a supercell of 48 atoms whose images lie 11.7 Å apart. There, at one mean-value k-point, away from Γ, VASP relaxed 39 defect structures with PBEsol, and then, with r²SCAN+rVV10, the best at each charge that the defect held. A relaxation stops, often at its first step in the second functional, once it is predicted to gain under 4 meV more in the first or 8 meV in the second, and that gain is counted. One that runs out of steps may have up to 50 meV left. The size correction (after Kumagai and Oba) uses a static permittivity of 11.9 to 12.3 by axis.", "Where Mn has a partly filled d or f shell, its levels are less sure, since its starting structures and spins come from semilocal functionals, and a hybrid too can misplace such a shell.", "Only the nearest neighbours are listed, so longer bonds may be left out.", "The remaining notes are on the crystal's structure and ground state.", "r²SCAN+rVV10 puts Cu's and Ag's filled d levels too high, so such a compound's gap is typically 0.6 to 1.1 eV too narrow, and can close.", "With spin–orbit coupling a gap in r²SCAN+rVV10 is usually too narrow, so it needn't be nearer the real one than the gap without."], "caution": "Some of these results are doubtful; see the notes after them.", "structure": {"cell": {"a": 6.327, "c": 12.049}, "sites": [["Ag", "4a", 0, 0, 0], ["Ga", "4b", 0, 0, 0.5], ["Te", "8d", 0.2685, 0.25, 0.125]], "relaxed_in": "r²SCAN+rVV10", "starting_structure": "a measured one from the Crystallography Open Database"}, "values": {"host_band_gap_eV": 1.27, "stable_charges": [0, -1], "transition_levels": [{"charges": "0/-1", "above_valence_band_eV": null, "below_conduction_band_eV": null}]}, "ground_state": {"method": "r²SCAN+rVV10", "program": "our DFT code", "energy_above_hull_meV_per_atom": 0, "magnetic_order": "none"}, "notes_on_the_results": {"notes": ["VASP then relaxed the perfect cell and five of the defect's structures in HSE06, on the same lattice but without dispersion forces. The perfect cell's atoms moved by up to 0.02 Å, which gained 0.02 eV, and the defect's structures were given the same moves beforehand. The valence-band top is the perfect cell's highest level, moved by r²SCAN's step from its k-point to the true top. The gap of 1.27 eV is HSE06's by our DFT code on r²SCAN's structure, plus the 0.03 eV by which relaxing widened it at the cell's k-point. These values leave out spin–orbit coupling, which narrows the ground state's gap by 0.18 eV.", "A carrier is widely spread in the hybrid. In so small a cell its exchange with itself and the size correction then make its level too deep, so that isn't settled. In our tests such acceptors came out 0.15 to 0.35 eV deeper than measured.", "With r²SCAN+rVV10, VASP also relaxed the states that are stable or nearly so in a larger supercell, of 96 atoms whose images lie 14.7 Å apart, and corrected them likewise. That changed their energies by +0.04 eV at +1, +0.03 eV at 0 and −0.01 eV at −1. HSE06 wasn't run in that cell, and its energies at those charges are given the same changes.", "As the Fermi level rises through the gap, the defect's charge goes from 0 to −1. (0/−1) isn't settled, and came out 0.11 eV above the valence-band top and 1.17 eV below the conduction-band bottom. No positive state was found to be stable in the gap (though the crossing (+1/0) lies only 0.17 eV inside the valence band).", "Counting from the valence-band top, the study from r²SCAN+rVV10's energies, in HSE06's gap of 1.24 eV on r²SCAN's structure, has (0/−1) at 0.03 eV.", "At a charge of 0, with four unpaired electrons and 87% of the atoms' spin on one Mn, it has 4 Te at 2.69 Å, where Ga had 4 Te at 2.62 Å. At a charge of −1, with five unpaired electrons and 98% of the atoms' spin on one Mn, it has 4 Te at 2.70 Å, where Ga had 4 Te at 2.62 Å.", "In HSE06 some of the charge is in a band at a charge of +4, so that state is left out.", "The defect's own relaxation in HSE06 gained 0.04 eV at +1, 0.02 eV at 0 and 0.01 eV at −1. At a charge of 0 a carrier has a wide orbital, which in so small a cell gains up to 0.09 eV too much by exchange with itself, so it may be bound that much less.", "The remaining notes are on the crystal's structure and ground state.", "Learned potentials relaxed some other structures of this formula and put them higher, and DFT didn't calculate them, so one may still be lower."]}, "run_times": {"this_property": ["Our DFT code, r²SCAN single point, 2 runs (8 atoms): 6 s (36 k-points) and 11 s (147 k-points) on 4 vCPUs (AMD EPYC).", "Our DFT code, r²SCAN single point with band energies, 3 runs (8 atoms): from 11 s (5×5×5 k-mesh, bands at 3 k-points) to 21 s (5×5×5 k-mesh, bands at 61 k-points) on 4 vCPUs, summing to 43 s.", "Our DFT code, HSE06 single point with band energies (8 atoms, 75 k-points, bands at 1 k-point): 46 s on 16 vCPUs (Intel Xeon 6975P-C).", "Our DFT code, HSE06 single point (8 atoms, 75 k-points): 53 s on 16 vCPUs (Intel Xeon).", "Our DFT code, r²SCAN DFPT Γ-point phonons, permittivity and Born charges with their ground state (8 atoms, 147 k-points, further k-points of its own for the field's response): 2.3 min on 16 vCPUs (AMD EPYC).", "pydefect, finite-size charge corrections, 44 runs: 1 to 4 s each on 4 vCPUs, summing to 1.7 min.", "Its runs, timed or not, include those on the perfect crystal, and the semilocal search for the defect's structures."]}}